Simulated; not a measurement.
{"formula": "La2Pd4Sn3Sb", "space_group": "P-4m2", "property": "optical response and colour of a metal", "method": {"name": "r²SCAN", "program": "dft", "known_error": "In our tests on 21 metals, its reflectance near 633 nm missed the measured one by 4 percentage points in the median, but by 19 to 28 in copper, TiN and AuAl₂, and in an earlier test by 38 in VN."}, "notes": ["The spectrum is that of independent particles, without local fields or spin–orbit coupling. The free electrons' damping isn't calculated, but taken as 0.1 eV. The transitions between bands are smeared by 0.1 eV, and their lifetimes, which would smooth peaks and dips, are left out.", "A reflectance is a flat surface's at normal incidence, and the colour is that of its mirror reflection in daylight. They and ε are means over polarisations. The film is free-standing and has that mean ε, and the sunlight is AM1.5G. The sphere is far smaller than the wavelength, and a value for a range is a mean over photon energy. The dip is the lowest clear local minimum from 390 to 750 nm, and its place is only rough.", "r²SCAN misplaces the f levels of La, so the transitions from or to them are unreliable.", "The lowest plasmon is taken as the first energy at which ε₁ rises through zero with an ε₂ under 2, or under 5 if that zero is sharp. The strongest peak of energy loss can lie far higher. Over 8 eV ε₁ often grazes zero, so the plasmon can be many eV wide, and another zero could have counted. Its energy hasn't been tested against measurement."], "structure": {"cell": {"a": 4.665, "c": 10.514}, "sites": [["La", "2g", 0, 0.5, 0.2441], ["Pd", "1a", 0, 0, 0], ["Pd", "1b", 0.5, 0.5, 0], ["Pd", "2g", 0, 0.5, 0.6265], ["Sn", "1c", 0.5, 0.5, 0.5], ["Sn", "2g", 0, 0.5, 0.876], ["Sb", "1d", 0, 0, 0.5]], "relaxed_in": "r²SCAN", "starting_structure": "a calculated one from the Alexandria database"}, "values": {"unscreened_plasma_energy_of_free_electrons_eV": 4.26, "least_unscreened_plasma_energy_over_polarisations_eV": 3.05, "polarisation_of_plasmon_and_onset": "across c", "lowest_plasmon_eV": 11.99, "interband_onset_eV": null, "reflectance_percent": {"450 nm": 34, "550 nm": 52, "633 nm": 55, "650 nm": 55}, "permittivity_at_633_nm": {"ε1": -4.6, "ε2": 15}, "dip_in_reflectance": {"wavelength_nm": 460, "reflectance_percent": 33}, "interband_ε2": {"0.5 eV": 69, "0.75 eV": 37, "1 eV": 23, "1.25 eV": 18, "1.5 eV": 17, "2 eV": 14, "3 eV": 10, "5 eV": 7.9}, "plasmonic_quality_−ε1/ε2_at_633_nm": 0.3, "colour_CIELAB": {"L*": 76, "a*": 0, "b*": 18, "C*": 18}, "sunlight_absorbed_by_an_opaque_piece_percent": 43, "daylight_through_a_10_nm_film_percent": 38, "width_of_hyperbolic_range_eV": 0.0, "absorption_of_a_small_sphere_in_water_um2_per_um3": {"400 to 700 nm": 22, "700 to 1350 nm": 7.4}, "mean_interband_ε2_from_800_to_2500_nm": 29}, "ground_state": {"method": "r²SCAN", "program": "dft", "energy_above_hull_meV_per_atom": 46, "magnetic_order": "none"}, "notes_on_the_results": {"notes": ["The free electrons' plasma energy is 4.26 eV (4.8 across c and 3.0 along c). The plasmon is given for light polarised across c, where the crystal conducts best. That polarisation's ε₁ first rises through zero at 2.61 eV, but with an ε₂ of 7.0 that is too damped to count as a plasmon. The lowest zero that is sharp, or has little loss, is the plasmon at 11.99 eV.", "Up to 8 eV, the mean ε₂ of the transitions between bands has a local peak of 11 at 3.2 eV. For light polarised across c, the ε₂ of the transitions between bands is already over 1 at 0.3 eV, the lowest energy that is looked at, so no onset is given. A clear window, in which it stays under 1 just above the plasmon, is looked for only where the plasmon lies under 5 eV.", "At 633 nm, by axis, ε is −6.1 + 17i across c and −1.4 + 12i along c. Depending on the polarisation, it reflects 59% across c and 47% along c, a contrast of 12 points.", "Between 0.5 and 5 eV, a small sphere of it in water absorbs with its most prominent peak at 2.49 eV, where its cross-section for each volume is 32 μm² per μm³ and ε is −2.2 + 7.2i for the polarisation that absorbs most. By 5 eV that cross-section has risen further, to 55. The sphere's plasmon needs ε₁ near −3.5 and a small ε₂.", "From 4.72 eV to 5.19 eV, ε₁ is negative for one polarisation and positive for another, and that is the widest of several such stretches. But to count as hyperbolic it has to be larger in size than ε₂ in both, and no such range is 0.05 eV wide. Within that stretch it comes nearest at 4.97 eV, where ε is 0.67 + 7.5i across c and −0.75 + 8.5i along c."]}, "run_times": {"this_property": ["r²SCAN single point with independent-particle optics (10 atoms, 256 k-points, 128-point k-mesh for the optics, 187 bands, k·p interpolation between the k-points): 3.3 min on 4 vCPUs (AMD EPYC)."]}}